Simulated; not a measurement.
{"formula": "Co(OH)F", "space_group": "R3m", "property": "orbital make-up of the electronic states", "method": {"name": "r²SCAN+U+rVV10 (U = 2.3 eV on Co), with Löwdin's projections of the states", "program": "our DFT code", "known_error": "In our tests on eleven compounds of Cr to Ni, VASP's U, which acts on other orbitals than our DFT code's, gave the d states 1 to 9 points more of the valence edge, in one made the lowest empty state another band's, and moved the d states' centre up by up to 0.4 eV and the anion's p down by up to 0.6 in the five where those were compared, while another choice of orbitals often changes a share by 10 to 60% of itself."}, "notes": ["Our DFT code projects the states on free atoms' orbitals, made orthogonal by Löwdin's method, and our own script averages over energy, so counts and shares are approximate.", "A shell's centre is the mean energy of the middle 80% of its filled states, over all its element's atoms, and its marks are the means around their 10% and 90% points. Its count includes its share of the bonds, so a formally empty shell has one too.", "What a shell has below the lowest energy that is counted, as in the 2s bands of N, O and F, is left out, so its count can be short.", "Energies are from the valence-band top, and states are counted down to −12 eV. A shell may have gaps between its marks, so its centre is a mean and needn't be a level. Weight in a distant band can pull a mark far out, and the centre too.", "The U lowers the filled states of the shell that it acts on and raises the empty ones, so these figures depend on its size.", "The shares of the highest filled and the lowest empty state are means over any states that are degenerate with them. Those within 0.3 eV can differ, since a flatter band nearby can outweigh that state.", "The rest of the states lies in shells that aren't named, such as most elements' outer s, or in no orbital, as between the atoms. At the lowest empty state it is so large that the named shells are a poor description. Most metals' empty p shells aren't projected on, so their neighbours' counts and shares take in part of that weight.", "The remaining notes are on the crystal's structure and ground state.", "In our tests on oxides, the gap in r²SCAN with a U missed measured ones by 0.5 eV on average, and was about as often too wide as too narrow.", "r²SCAN+U+rVV10 can choose the wrong magnetic order, or give one to a crystal that really has none."], "caution": "The crystal's structure or ground state is in some doubt; see the notes after the results.", "structure": {"cell": {"a": 3.162, "c": 14.069}, "sites": [["Co", "3a", 0, 0, 0], ["O", "3a", 0, 0, 0.396], ["H", "3a", 0, 0, 0.4654], ["F", "3a", 0, 0, 0.5861]], "relaxed_in": "r²SCAN+U+rVV10 (U = 2.3 eV on Co)", "starting_structure": "a calculated one from the Alexandria database"}, "values": {"filled_shells": {"Co 3d": {"electrons_per_atom": 7.2, "centre_eV": -2.32, "lower_mark_eV": -5.3, "upper_mark_eV": -0.3}, "O 2p": {"electrons_per_atom": 5.2, "centre_eV": -3.94, "lower_mark_eV": -7.2, "upper_mark_eV": -0.6}, "H 1s": {"electrons_per_atom": 0.3, "centre_eV": -6.84, "lower_mark_eV": -7.6, "upper_mark_eV": -4.0}, "F 2p": {"electrons_per_atom": 5.7, "centre_eV": -4.42, "lower_mark_eV": -6.0, "upper_mark_eV": -2.5}}, "shares_within_0.3_eV_of_the_valence_band_top_percent": {"Co 3d": 70, "O 2p": 26, "F 2p": 3, "the rest": 1}, "shares_within_0.3_eV_of_the_conduction_band_bottom_percent": {"Co 3d": 78, "H 1s": 2, "F 2p": 1, "O 2p": 1, "the rest": 18}, "shares_of_the_highest_filled_state_percent": {"Co 3d": 82, "O 2p": 18, "the rest": 1}, "shares_of_the_lowest_empty_state_percent": {"Co 3d": 29, "H 1s": 8, "the rest": 62}}, "ground_state": {"method": "r²SCAN+U+rVV10", "program": "our DFT code", "energy_above_hull_meV_per_atom": 12, "magnetic_order": "antiferromagnetic", "kind_of_order_is_decided_in_this_method": false}, "notes_on_the_results": {"notes": ["The remaining notes are on the crystal's structure and ground state.", "The crystal lies 12 meV per atom above another structure of this formula, one from our own calculations in space group Pmn2_1.", "The magnetic order is undecided, since the lowest states are too close to rank with confidence.", "The gap depends on the order: in r²SCAN+U+rVV10 and on the same k-points, another state, with a net moment of 3.0 μB per formula unit, has a gap that is 0.07 eV narrower.", "The electrons with a U may settle in several states, and this is the lowest that a search found in this cell."]}, "run_times": {"this_property": ["Our DFT code, r²SCAN+U+rVV10 single point with density of states (8 atoms, 9×9×9 k-mesh, 20×20×20 k-mesh for the density of states, spin-polarised): 68 s on 16 vCPUs (Intel Xeon)."]}}